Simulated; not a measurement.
{"formula": "LaCoAs2", "space_group": "P4/nmm", "property": "Bader charges", "method": {"name": "r²SCAN, with Bader's analysis of the density", "program": "our DFT code", "known_error": "In our tests on over 100 crystals, our DFT code's and VASP's mean charges of an element differed by 0.01 e in the median, and by about 0.3 e at most, in perchlorates, where our DFT code's match a calculation with all the electrons."}, "notes": ["Sites are numbered by element in the order of the structure's list, and are given only where an element's atoms differ by 0.05 e or more.", "A Bader charge is not an oxidation state: in a salt it's usually smaller, and in an alloy it also counts how the atoms share the space.", "Our own script averages the atoms' charges, and gives any maximum of the density on a bond between two like atoms of a non-metal or metalloid to those atoms.", "Electrons between the atoms, as in an electride, count as an atom's unless the density has a maximum there.", "The remaining notes are on the crystal's structure and ground state.", "r²SCAN puts the magnetic metals Cr, Fe and Co too low in energy beside many of their compounds, so one that has been made can seem unstable, most of all where that element is among its competing phases.", "r²SCAN can give a metal moments that are too large, or that the real one lacks, and can choose the wrong order."], "caution": "The crystal's structure or ground state is in some doubt; see the notes after the results.", "structure": {"origin_choice": 2, "cell": {"a": 3.975, "c": 10.269}, "sites": [["La", "2c", 0.25, 0.25, 0.2613], ["Co", "2a", 0.75, 0.25, 0], ["As", "2b", 0.75, 0.25, 0.5], ["As", "2c", 0.25, 0.25, 0.8766]], "relaxed_in": "r²SCAN", "starting_structure": "a calculated one from the Alexandria database"}, "values": {"mean_charges_e": {"La": 1.54, "Co": 0.06, "As": -0.8}, "charges_of_unlike_sites_e": {"As1": -0.66, "As2": -0.94}, "mean_basin_volumes_Å3": {"La": 21.6, "Co": 12.6, "As": 23.4}}, "ground_state": {"method": "r²SCAN", "program": "our DFT code", "energy_above_hull_meV_per_atom": 111, "magnetic_order": "antiferromagnetic"}, "notes_on_the_results": {"notes": ["The remaining notes are on the crystal's structure and ground state.", "In its magnetic order, a distortion strains the crystal by up to 0.9%, which is averaged out in the structure that is given."]}, "run_times": {"this_property": ["Our DFT code, r²SCAN single point with Bader charges (32 atoms, 144 k-points, spin-polarised): 1.7 min on 16 vCPUs (AMD EPYC)."]}}